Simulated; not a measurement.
{"formula": "Na4Ga3Si3O12Cl", "space_group": "P-43n", "property": "infrared spectrum", "method": {"name": "r²SCAN, from the harmonic vibrations at Γ and the Born charges", "program": "dft", "known_error": "In our tests of r²SCAN on 200 measured infrared and Raman lines of 41 crystals, half of the frequencies were within 1.6% and nine in ten within 7%, soft ones worst, but no intensity was compared with a measurement."}, "notes": ["By symmetry, the optical modes are 4A1 + 10E, seen in Raman spectra alone; 18T2, seen in both Raman and infrared spectra; and 6A2 + 17T1, seen in neither.", "Only a few kinds of bond are examined in naming a mode's motion, so it may also stretch others.", "The lines are at their harmonic, transverse frequencies. Stability away from Γ wasn't calculated. Intensities are areas, averaged over directions and for a mole of the formula as it's written. A relative one has the largest as 100, and is null where symmetry forbids the line. Only the main shares of the kinetic energy are given.", "The remaining notes are on the crystal's structure and ground state.", "The gap in r²SCAN is typically 20 to 30% too narrow, by our tests."], "caution": "Some of these results are doubtful; see the notes after them.", "structure": {"cell": {"a": 8.942}, "sites": [["Na", "8e", 0.1731, 0.1731, 0.1731], ["Ga", "6c", 0.25, 0.5, 0], ["Si", "6d", 0.25, 0, 0.5], ["O", "24i", 0.0738, 0.3663, 0.6507], ["Cl", "2a", 0, 0, 0]], "relaxed_in": "r²SCAN", "starting_structure": "a calculated one from the Materials Project"}, "values": {"infrared_active_lines": 18, "strongest_line_cm-1": 924, "its_intensity_km_per_mol": 4132, "total_intensity_km_per_mol": 11908, "highest_polar_longitudinal_frequency_cm-1": 1023, "lines": [{"frequency_cm-1": 76, "symmetry": "T1", "relative_intensity": null, "raman_active": false, "kinetic_energy": "Cl 41%, Na 32%"}, {"frequency_cm-1": 82, "symmetry": "T2", "relative_intensity": 2, "raman_active": true, "kinetic_energy": "O 42%, Ga 33%"}, {"frequency_cm-1": 84, "symmetry": "T1", "relative_intensity": null, "raman_active": false, "kinetic_energy": "O 32%, Ga 29%, Na 27%"}, {"frequency_cm-1": 106, "symmetry": "T2", "relative_intensity": 0, "raman_active": true, "kinetic_energy": "Cl 52%, Na 20%"}, {"frequency_cm-1": 112, "symmetry": "T1", "relative_intensity": null, "raman_active": false, "kinetic_energy": "O 49%, Na 22%"}, {"frequency_cm-1": 116, "symmetry": "T2", "relative_intensity": 1, "raman_active": true, "kinetic_energy": "O 58%"}, {"frequency_cm-1": 122, "symmetry": "E", "relative_intensity": null, "raman_active": true, "kinetic_energy": "O 35%, Ga 35%, Na 25%"}, {"frequency_cm-1": 143, "symmetry": "T2", "relative_intensity": 0, "raman_active": true, "kinetic_energy": "Na 40%, Ga 25%, O 23%"}, {"frequency_cm-1": 145, "symmetry": "A2", "relative_intensity": null, "raman_active": false, "kinetic_energy": "Ga 66%, Si 17%, O 16%"}, {"frequency_cm-1": 166, "symmetry": "T1", "relative_intensity": null, "raman_active": false, "kinetic_energy": "O 44%, Ga 23%, Na 16%"}, {"frequency_cm-1": 182, "symmetry": "T1", "relative_intensity": null, "raman_active": false, "kinetic_energy": "Na 61%, O 24%"}, {"frequency_cm-1": 184, "symmetry": "E", "relative_intensity": null, "raman_active": true, "kinetic_energy": "Na 97%"}, {"frequency_cm-1": 186, "symmetry": "T2", "relative_intensity": 0, "raman_active": true, "kinetic_energy": "Na 44%, Ga 33%, O 18%"}, {"frequency_cm-1": 187, "symmetry": "T1", "relative_intensity": null, "raman_active": false, "kinetic_energy": "O 51%, Na 25%"}, {"frequency_cm-1": 189, "symmetry": "A1", "relative_intensity": null, "raman_active": true, "kinetic_energy": "Na 82%, O 18%"}, {"frequency_cm-1": 200, "symmetry": "T2", "relative_intensity": 3, "raman_active": true, "kinetic_energy": "Na 61%, O 28%"}, {"frequency_cm-1": 212, "symmetry": "T1", "relative_intensity": null, "raman_active": false, "kinetic_energy": "Na 40%, O 33%, Ga 18%"}, {"frequency_cm-1": 213, "symmetry": "T2", "relative_intensity": 9, "raman_active": true, "kinetic_energy": "Na 65%, Cl 20%"}, {"frequency_cm-1": 213, "symmetry": "A2", "relative_intensity": null, "raman_active": false, "kinetic_energy": "Na 90%"}, {"frequency_cm-1": 226, "symmetry": "E", "relative_intensity": null, "raman_active": true, "kinetic_energy": "Na 73%"}, {"frequency_cm-1": 232, "symmetry": "T1", "relative_intensity": null, "raman_active": false, "kinetic_energy": "Na 39%, Ga 35%, O 20%"}, {"frequency_cm-1": 244, "symmetry": "T2", "relative_intensity": 11, "raman_active": true, "kinetic_energy": "O 52%, Ga 29%, Na 16%"}, {"frequency_cm-1": 262, "symmetry": "T1", "relative_intensity": null, "raman_active": false, "kinetic_energy": "O 80%, Na 15%"}, {"frequency_cm-1": 269, "symmetry": "E", "relative_intensity": null, "raman_active": true, "kinetic_energy": "O 79%, Si 15%", "motion": "shifts SiO₄ groups"}, {"frequency_cm-1": 272, "symmetry": "A1", "relative_intensity": null, "raman_active": true, "kinetic_energy": "O 83%, Na 17%"}, {"frequency_cm-1": 292, "symmetry": "T2", "relative_intensity": 3, "raman_active": true, "kinetic_energy": "O 67%, Ga 27%"}, {"frequency_cm-1": 317, "symmetry": "A2", "relative_intensity": null, "raman_active": false, "kinetic_energy": "O 71%"}, {"frequency_cm-1": 318, "symmetry": "E", "relative_intensity": null, "raman_active": true, "kinetic_energy": "O 67%, Ga 31%"}, {"frequency_cm-1": 333, "symmetry": "T1", "relative_intensity": null, "raman_active": false, "kinetic_energy": "O 49%, Ga 21%, Si 20%"}, {"frequency_cm-1": 346, "symmetry": "T1", "relative_intensity": null, "raman_active": false, "kinetic_energy": "O 68%, Si 15%"}, {"frequency_cm-1": 349, "symmetry": "T2", "relative_intensity": 23, "raman_active": true, "kinetic_energy": "O 56%, Ga 23%, Si 19%"}, {"frequency_cm-1": 355, "symmetry": "T2", "relative_intensity": 3, "raman_active": true, "kinetic_energy": "O 59%, Si 18%, Ga 16%"}, {"frequency_cm-1": 452, "symmetry": "T2", "relative_intensity": 9, "raman_active": true, "kinetic_energy": "O 62%, Si 35%", "motion": "bends SiO₄ groups"}, {"frequency_cm-1": 479, "symmetry": "A1", "relative_intensity": null, "raman_active": true, "kinetic_energy": "O 99%", "motion": "bends SiO₄ groups"}, {"frequency_cm-1": 480, "symmetry": "E", "relative_intensity": null, "raman_active": true, "kinetic_energy": "O 89%", "motion": "bends SiO₄ groups"}, {"frequency_cm-1": 483, "symmetry": "T1", "relative_intensity": null, "raman_active": false, "kinetic_energy": "O 77%, Ga 22%"}, {"frequency_cm-1": 487, "symmetry": "E", "relative_intensity": null, "raman_active": true, "kinetic_energy": "O 78%, Si 17%", "motion": "bends SiO₄ groups"}, {"frequency_cm-1": 495, "symmetry": "A2", "relative_intensity": null, "raman_active": false, "kinetic_energy": "O 77%, Si 20%", "motion": "bends SiO₄ groups"}, {"frequency_cm-1": 549, "symmetry": "E", "relative_intensity": null, "raman_active": true, "kinetic_energy": "O 71%, Si 21%", "motion": "bends SiO₄ groups"}, {"frequency_cm-1": 561, "symmetry": "T2", "relative_intensity": 7, "raman_active": true, "kinetic_energy": "O 64%, Ga 18%, Si 18%", "motion": "bends SiO₄ groups"}, {"frequency_cm-1": 583, "symmetry": "A2", "relative_intensity": null, "raman_active": false, "kinetic_energy": "O 65%, Ga 18%, Si 16%", "motion": "bends SiO₄ groups"}, {"frequency_cm-1": 608, "symmetry": "T1", "relative_intensity": null, "raman_active": false, "kinetic_energy": "O 66%, Si 32%", "motion": "bends SiO₄ groups"}, {"frequency_cm-1": 632, "symmetry": "T2", "relative_intensity": 13, "raman_active": true, "kinetic_energy": "O 59%, Si 29%", "motion": "bends SiO₄ groups"}, {"frequency_cm-1": 642, "symmetry": "T2", "relative_intensity": 11, "raman_active": true, "kinetic_energy": "O 63%, Si 25%", "motion": "bends SiO₄ groups"}, {"frequency_cm-1": 644, "symmetry": "T1", "relative_intensity": null, "raman_active": false, "kinetic_energy": "O 65%, Si 23%", "motion": "bends SiO₄ groups"}, {"frequency_cm-1": 920, "symmetry": "A2", "relative_intensity": null, "raman_active": false, "kinetic_energy": "O 63%, Si 37%", "motion": "stretches Si–O antisymmetrically"}, {"frequency_cm-1": 924, "symmetry": "T2", "relative_intensity": 100, "raman_active": true, "kinetic_energy": "O 67%, Si 33%", "motion": "stretches Si–O antisymmetrically"}, {"frequency_cm-1": 939, "symmetry": "T1", "relative_intensity": null, "raman_active": false, "kinetic_energy": "O 87%", "motion": "stretches Si–O"}, {"frequency_cm-1": 939, "symmetry": "T2", "relative_intensity": 88, "raman_active": true, "kinetic_energy": "O 65%, Si 35%", "motion": "stretches Si–O antisymmetrically"}, {"frequency_cm-1": 943, "symmetry": "E", "relative_intensity": null, "raman_active": true, "kinetic_energy": "O 97%", "motion": "stretches Si–O symmetrically"}, {"frequency_cm-1": 945, "symmetry": "A1", "relative_intensity": null, "raman_active": true, "kinetic_energy": "O 100%", "motion": "stretches Si–O symmetrically"}, {"frequency_cm-1": 951, "symmetry": "T2", "relative_intensity": 5, "raman_active": true, "kinetic_energy": "O 65%, Si 35%", "motion": "stretches Si–O antisymmetrically"}, {"frequency_cm-1": 957, "symmetry": "T1", "relative_intensity": null, "raman_active": false, "kinetic_energy": "O 75%, Si 24%", "motion": "stretches Si–O antisymmetrically"}, {"frequency_cm-1": 1023, "symmetry": "E", "relative_intensity": null, "raman_active": true, "kinetic_energy": "O 68%, Si 32%", "motion": "stretches Si–O antisymmetrically"}, {"frequency_cm-1": 1050, "symmetry": "T1", "relative_intensity": null, "raman_active": false, "kinetic_energy": "O 67%, Si 33%", "motion": "stretches Si–O antisymmetrically"}]}, "ground_state": {"method": "r²SCAN", "program": "dft", "energy_above_hull_meV_per_atom": 0, "magnetic_order": "none"}, "notes_on_the_results": {"notes": ["The second strongest line, at 939 cm⁻¹, is 88% as strong as the strongest, so a small error could make them change places.", "The Born charges, as means over directions and each element's atoms, are 1.04 for Na, 2.70 for Ga, 3.05 for Si, −1.70 for O and −0.99 for Cl. A line's dipole needn't follow from the mean Born charges, since their principal values run from −2.67 to −1.14 for O. A flat surface's strongest phonon polariton, at which the permittivity is −1, lies at 996 cm⁻¹."]}, "run_times": {"this_property": ["r²SCAN DFPT Γ-point phonons, permittivity and Born charges with their ground state (46 atoms, 3×3×3 k-mesh, further k-points of its own for the field's response): 1.8 min on 16 vCPUs (AMD EPYC)."]}}